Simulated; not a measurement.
{"formula": "Cs2SrHgF6", "space_group": "Fm-3m", "property": "Bader charges", "method": {"name": "r²SCAN, with Bader's analysis of the density", "program": "our DFT code", "known_error": "In our tests on over 100 crystals, our DFT code's and VASP's mean charges of an element differed by 0.01 e in the median, and by about 0.3 e at most, in perchlorates, where our DFT code's match a calculation with all the electrons."}, "notes": ["A Bader charge is not an oxidation state: in a salt it's usually smaller, and in an alloy it also counts how the atoms share the space.", "Our own script averages the atoms' charges, and gives any maximum of the density on a bond between two like atoms of a non-metal or metalloid to those atoms.", "The values leave out spin–orbit coupling.", "The remaining notes are on the crystal's structure and ground state.", "The gap of a halide in r²SCAN is typically 25 to 35% too narrow, by our tests.", "With spin–orbit coupling a gap in r²SCAN is usually too narrow, so it needn't be nearer the real one than the gap without."], "values": {"mean_charges_e": {"Cs": 0.92, "Sr": 1.69, "Hg": 1.31, "F": -0.81}, "mean_basin_volumes_Å3": {"Cs": 35.3, "Sr": 16.3, "Hg": 17.7, "F": 16.6}}, "structure": {"cell": {"a": 9.346}, "sites": [["Cs", "8c", 0.25, 0.25, 0.25], ["Sr", "4a", 0, 0, 0], ["Hg", "4b", 0.5, 0.5, 0.5], ["F", "24e", 0.2539, 0, 0]], "relaxed_in": "r²SCAN", "starting_structure": "a calculated one from the Alexandria database"}, "ground_state": {"method": "r²SCAN", "program": "our DFT code", "energy_above_hull_meV_per_atom": 25, "magnetic_order": "none"}, "run_times": {"this_property": ["Our DFT code, r²SCAN single point with Bader charges (10 atoms, 6×6×6 k-mesh): 5 s on 4 vCPUs (AMD EPYC)."]}}